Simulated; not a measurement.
{"formula": "LiEuGe2", "space_group": "Pnma", "property": "altermagnetism and spin splitting", "method": {"name": "r²SCAN", "program": "dft", "known_error": "Its classing of a given order agreed with a second analysis for all 137 antiferromagnets in our tests, so it is as sure as the calculated order and structure."}, "notes": ["These values belong to the calculated collinear order, which may well not be the real one, and another order would have others.", "The remaining notes are on the crystal's structure and ground state.", "r²SCAN puts Eu's filled 4f levels too high, which narrows the gap of a compound of divalent Eu or closes it, and its volume can be 5% too small.", "A non-collinear magnetic order, of which none was calculated, may be lower.", "r²SCAN can choose the wrong magnetic order in a metal."], "caution": "Some of these results are doubtful; see the notes after them.", "structure": {"cell": {"a": 8.027, "b": 3.959, "c": 10.832}, "sites": [["Li", "4c", 0.0059, 0.25, 0.1103], ["Eu", "4c", 0.3659, 0.25, 0.8657], ["Ge", "4c", 0.2736, 0.25, 0.5661], ["Ge", "4c", 0.3376, 0.25, 0.1794]], "relaxed_in": "r²SCAN", "starting_structure": "a measured one from the Crystallography Open Database"}, "values": {"is_altermagnet": false, "largest_spin_moment_within_a_sphere_μB": 6.76, "best_other_order_less_best_altermagnet_meV_per_magnetic_atom": -0.9}, "ground_state": {"method": "r²SCAN", "program": "dft", "energy_above_hull_meV_per_atom": 0, "magnetic_order": "antiferromagnetic"}, "notes_on_the_results": {"notes": ["In the calculated order, spins are opposed in all of the Eu–Eu pairs at 3.96 Å and in half at 4.12 Å. The real crystal's pattern can be another.", "It isn't an altermagnet, since a translation takes one spin's atoms to the other's, which makes the two spins' bands the same at every k-point. Of the orders that were searched, the best altermagnet lies within 4 meV per Eu of it, which is too close to rank. That compares the best order of each sort on the structure and k-points of the search's rougher runs, and so leaves out what each gains by relaxing."]}}